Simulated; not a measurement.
{"formula": "MgPdAu2", "space_group": "P4/mmm", "property": "orbital make-up of the electronic states", "method": {"name": "r²SCAN, with Löwdin's projections of the states", "program": "our DFT code", "known_error": "In our tests on 61 crystals, our DFT code and VASP agreed within 0.05 eV on a centre and 1 point on a share nine times in ten, but another choice of orbitals often changes a share by 10 to 60% of itself, and typically moves a centre by 0.1 eV, or by 0.3 for an early metal's d and 0.7 for a metal's p."}, "notes": ["Our DFT code projects the states on free atoms' orbitals, made orthogonal by Löwdin's method, and our own script averages over energy, so counts and shares are approximate.", "A shell's centre is the mean energy of the middle 80% of its filled states, over all its element's atoms, and its marks are the means around their 10% and 90% points. Its count includes its share of the bonds, so a formally empty shell has one too.", "Energies are from the Fermi level, and states are counted down to −12 eV. A shell may have gaps between its marks, so its centre is a mean and needn't be a level. Weight in a distant band can pull a mark far out, and the centre too.", "Densities of states are of both spins, and are converged to about 5%, except beside narrow peaks and in dips. Those at the Fermi level are averaged over about 0.1 eV, so beside a steep edge they take in its tail.", "These states are calculated without spin–orbit coupling, which would split Au 5d."], "caution": "Some of these results are doubtful; see the notes after them.", "structure": {"cell": {"a": 4.019, "c": 4.051}, "sites": [["Mg", "1a", 0, 0, 0], ["Pd", "1c", 0.5, 0.5, 0], ["Au", "2e", 0, 0.5, 0.5]], "relaxed_in": "r²SCAN", "starting_structure": "a calculated one from the Alexandria database"}, "values": {"filled_shells": {"Pd 4d": {"electrons_per_atom": 9.5, "centre_eV": -2.84, "lower_mark_eV": -5.4, "upper_mark_eV": -1.6}, "Au 5d": {"electrons_per_atom": 9.8, "centre_eV": -4.88, "lower_mark_eV": -6.4, "upper_mark_eV": -2.7}}, "states_at_the_fermi_level_per_eV_per_atom": 0.19, "mean_states_per_eV_per_atom_in_ranges_from_the_fermi_level": {"−1.5 to 0 eV": 0.33, "−0.3 to 0 eV": 0.17, "0 to 0.3 eV": 0.21, "0 to 1.5 eV": 0.29}, "shares_at_the_fermi_level_percent": {"Au 5d": 16, "Pd 4d": 11, "the rest": 73}, "states_at_the_fermi_level_per_eV_per_atom_of_its_element": {"Pd 4d": 0.082, "Au 5d": 0.06}}, "ground_state": {"method": "r²SCAN", "program": "our DFT code", "energy_above_hull_meV_per_atom": 0, "magnetic_order": "none"}, "notes_on_the_results": {"notes": ["Within 1.5 eV of the Fermi level the density of states, per eV and atom and averaged over about 0.1 eV, is highest (0.73) at the lower end of that range. Within 1.5 eV of the Fermi level it is lowest (0.15) at −0.35 eV.", "The rest of the states lies in shells that aren't named, such as most elements' outer s, or in no orbital, as between the atoms. At the Fermi level it is so large that the named shells are a poor description. Most metals' empty p shells aren't projected on, so their neighbours' counts and shares take in part of that weight."]}, "run_times": {"this_property": ["Our DFT code, r²SCAN single point with density of states (4 atoms, 9×9×9 k-mesh, 16×16×16 k-mesh for the density of states): 17 s on 4 vCPUs (AMD EPYC)."]}}